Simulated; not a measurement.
{"series": "XPS shifts: single H atoms in oxygen vacancies in amorphous In–Ga–Zn oxides with In:Zn = 1:1", "what_changes": "Ga's share of the cations, and the rate of cooling where the members' names differ in it", "about": "These values are gathered from the members' own records, and the series may have further members that aren't given here. A pair of members is compared in the methods that have both. The methods disagree on it if two put it in opposite orders, each by more than any stated margin, and it's otherwise too close to tell if one is within that margin. Signs are counted likewise. A percentage is null where the mean size is within the margin. Agreement between methods doesn't show that they're right.", "quantities": [{"quantity": "the mean over a film of the In 3d shift of a metal with a share of the trapped electrons at charge −1 (with two electrons trapped on metals), with the hole, in eV", "methods_and_checks": ["Plane-wave PAW DFT in VASP 6.6.1, with the potentials In_d, Ga_d_GW, Zn, O and H, at 450 eV, in a periodic amorphous cell of about 72 metal atoms, made self-consistent at the one k-point (¼, ¼, ¼). Each run begins with a rough one in PBEsol, which in a charged cell gives a BRMIX warning, as it starts from neutral atoms. Every run is a single point at a structure that r²SCAN relaxed in our DFT code, in a cell that a learned potential had quenched. A defect's structure is a minimum from a search about one site. It needn't be the lowest there, nor its charge the stable one. The cell has one defect for about 100 O, and a uniform background cancels any charge. Its O are matched to the perfect film's by the least movement, which also names any vacant site, and a distance from the defect is from the nearest of that site and its H. r²SCAN and LAK are meta-GGAs, and HSE06 is a screened hybrid. A shift is a core electron's binding energy, as XPS sees it, less its element's mean in the perfect cell. An initial-state shift has no hole, and is that of the depth of r²SCAN's 1s level, for the metals too. A shift with the hole comes from the cost in total energy of taking an electron from one atom's O 1s, In 3d, Ga 2p or Zn 2p shell and out of the cell, while the valence electrons relax, without spin, and the atoms and the other core electrons are held. That cost less the 1s level's depth is set against its mean over eight O, or two atoms of that metal, drawn at random from the perfect cell, and the difference is added to the initial-state shift. A defect's cell is aligned with the perfect one on the levels of the half of the atoms that lie furthest from the defect. The atoms described are any hydroxyl's O, the nearest metal to any H on metal and, where electrons are trapped, the nearby metal or pair of metals whose spheres gain most s electrons in r²SCAN. Beside an H, those must also match the metals that hold the electrons in our DFT code. If that leaves no O or no metal, the most changed one is added, which is that within 4 Å whose 1s level the defect moves most, up or down. In, Ga and Zn count as bonded to O within 2.65, 2.35 and 2.5 Å, and to H within 2.45, 2.2 and 2.25, and H to O within 1.3. An initial-state shift can have the wrong sign beside a defect: in our first 450 or so defects, r²SCAN's hole added 0.4 to 1.0 eV at a hydroxyl, and took 0.3 to 1.0 eV from a metal with trapped electrons, 0.2 ± 0.1 from a hydride's metal and 0.1 ± 0.2 from an O beside a vacancy. Beside a charged defect that was alone, with no free carriers, the shifts would be roughly 0.2 eV higher for each positive charge and lower for each negative one, which can be 100% of them, and that isn't added. The few drawn atoms leave the zero of the shifts with a hole unsure by about 0.04 eV, or 8% of a shift of 0.5 eV. In five defects' cells, a cutoff of 600 eV or four k-points moved r²SCAN's shifts by at most 0.01 eV, or 2% of their mean size. Between gases, such shifts were within about 5% of those of PySCF with all electrons, though each metal had only two or three gases. No larger cell was tried, and no second code has repeated a film. Against hydroxyls' measured O 1s shifts in eight crystalline hydroxides and oxyhydroxides, r²SCAN's were 14% (0.16 eV) off on average, mostly too small, which passes our bar of 25%. LAK's and HSE06's were 12% off. In amorphous InGaZnO₄, ZnGa₂O₄ and ZnAl₂O₄, seven separations of O 1s from a metal's line, less the same in that metal's own oxide, were 92% (0.23 eV) off in r²SCAN, which misses that bar, though the sources themselves scatter by 0.1 to 0.3 eV. The shifts of metal–metal bonds in GaSe and InSe had the right sign and were 33% too small, but are too few for a test. No shift at a vacancy or a hydride was checked. Sites with no such form, which can be most of them, give no value. Two sites that lead to one form count once, and a quantity is over those that have it in all its methods. The methods share their atoms, so they can agree on a difference that is only the sample's scatter."], "members": [{"member": "In:Ga:Zn = 1:0:1, cooled at 10 K/ps", "note": "Over 20 values, with a standard error of about 0.06. In 19, the form is shallow in r²SCAN, and may ionise in a larger cell. In 20, the form is of a sort that in HSE06 is almost never as stable as charge +1, except in Ga-rich films with no In. In 3, the form relaxes to another structure in HSE06. In 8, the form lies over another that a wider search found at its site.", "r²SCAN": -0.43, "LAK": -0.46, "HSE06": -0.51}, {"member": "In:Ga:Zn = 2:1:2, cooled at 10 K/ps", "note": "Over 28 values, with a standard error of about 0.04. In 28, the form is of a sort that in HSE06 is almost never as stable as charge +1, except in Ga-rich films with no In. In 18, the form is shallow in r²SCAN, and may ionise in a larger cell. In 4, the form leaves a lasting rearrangement of the film. In 13, the form lies over another that a wider search found at its site. In 1, the form relaxes to another structure in HSE06.", "r²SCAN": -0.31, "LAK": -0.33, "HSE06": -0.37}, {"member": "In:Ga:Zn = 1:1:1, cooled at 10 K/ps", "note": "Over 50 values, with a standard error of about 0.05. In 31, the form is shallow in r²SCAN, and may ionise in a larger cell. In 50, the form is of a sort that in HSE06 is almost never as stable as charge +1, except in Ga-rich films with no In. In 30, the form lies over another that a wider search found at its site. In 9, the form leaves a lasting rearrangement of the film. In 3, the form relaxes to another structure in HSE06.", "r²SCAN": -0.46, "LAK": -0.46, "HSE06": -0.53}, {"member": "In:Ga:Zn = 1:2:1, cooled at 10 K/ps", "note": "Over 22 values, with a standard error of about 0.06. In 22, the form is of a sort that in HSE06 is almost never as stable as charge +1, except in Ga-rich films with no In. In 6, the form leaves a lasting rearrangement of the film. In 12, the form lies over another that a wider search found at its site. In 6, the form is shallow in r²SCAN, and may ionise in a larger cell. In 1, the form relaxes to another structure in HSE06.", "r²SCAN": -0.5, "LAK": -0.51, "HSE06": -0.56}, {"member": "In:Ga:Zn = 1:4:1, cooled at 10 K/ps", "note": "Over 11 values, with a standard error of about 0.13. In 6, the form lies over another that a wider search found at its site. In 11, the form is of a sort that in HSE06 is almost never as stable as charge +1, except in Ga-rich films with no In. In 1, the form leaves a lasting rearrangement of the film. In 2, the form is shallow in r²SCAN, and may ionise in a larger cell.", "r²SCAN": -0.6, "LAK": -0.58, "HSE06": -0.66}], "agreement": {"all methods": {"on_each_member's_sign": {"agree": 5, "disagree": 0}, "on_each_pair's_order": {"agree": 1, "disagree": 0, "too_close_to_tell": 9}}, "LAK against r²SCAN": {"on_each_member's_sign": {"agree": 5, "disagree": 0}, "on_each_pair's_order": {"agree": 1, "disagree": 0, "too_close_to_tell": 9}, "mean_difference": -0.008, "mean_absolute_difference_as_percent_of_the_mean_size": 3.5, "mean_absolute_difference_in_changes_between_members_as_percent_of_their_mean_size": null}, "HSE06 against r²SCAN": {"on_each_member's_sign": {"agree": 5, "disagree": 0}, "on_each_pair's_order": {"agree": 2, "disagree": 0, "too_close_to_tell": 8}, "mean_difference": -0.066, "mean_absolute_difference_as_percent_of_the_mean_size": 14.3, "mean_absolute_difference_in_changes_between_members_as_percent_of_their_mean_size": null}}}, {"quantity": "the mean over a film of the In 3d shift of the nearest metal to an H on metal at charge +1, with the hole, in eV", "methods_and_checks": ["Plane-wave PAW DFT in VASP 6.6.1, with the potentials In_d, Ga_d_GW, Zn, O and H, at 450 eV, in a periodic amorphous cell of about 72 metal atoms, made self-consistent at the one k-point (¼, ¼, ¼). Each run begins with a rough one in PBEsol, which in a charged cell gives a BRMIX warning, as it starts from neutral atoms. Every run is a single point at a structure that r²SCAN relaxed in our DFT code, in a cell that a learned potential had quenched. A defect's structure is a minimum from a search about one site. It needn't be the lowest there, nor its charge the stable one. The cell has one defect for about 100 O, and a uniform background cancels any charge. Its O are matched to the perfect film's by the least movement, which also names any vacant site, and a distance from the defect is from the nearest of that site and its H. r²SCAN and LAK are meta-GGAs, and HSE06 is a screened hybrid. A shift is a core electron's binding energy, as XPS sees it, less its element's mean in the perfect cell. An initial-state shift has no hole, and is that of the depth of r²SCAN's 1s level, for the metals too. A shift with the hole comes from the cost in total energy of taking an electron from one atom's O 1s, In 3d, Ga 2p or Zn 2p shell and out of the cell, while the valence electrons relax, without spin, and the atoms and the other core electrons are held. That cost less the 1s level's depth is set against its mean over eight O, or two atoms of that metal, drawn at random from the perfect cell, and the difference is added to the initial-state shift. A defect's cell is aligned with the perfect one on the levels of the half of the atoms that lie furthest from the defect. The atoms described are any hydroxyl's O, the nearest metal to any H on metal and, where electrons are trapped, the nearby metal or pair of metals whose spheres gain most s electrons in r²SCAN. Beside an H, those must also match the metals that hold the electrons in our DFT code. If that leaves no O or no metal, the most changed one is added, which is that within 4 Å whose 1s level the defect moves most, up or down. In, Ga and Zn count as bonded to O within 2.65, 2.35 and 2.5 Å, and to H within 2.45, 2.2 and 2.25, and H to O within 1.3. An initial-state shift can have the wrong sign beside a defect: in our first 450 or so defects, r²SCAN's hole added 0.4 to 1.0 eV at a hydroxyl, and took 0.3 to 1.0 eV from a metal with trapped electrons, 0.2 ± 0.1 from a hydride's metal and 0.1 ± 0.2 from an O beside a vacancy. Beside a charged defect that was alone, with no free carriers, the shifts would be roughly 0.2 eV higher for each positive charge and lower for each negative one, which can be 100% of them, and that isn't added. The few drawn atoms leave the zero of the shifts with a hole unsure by about 0.04 eV, or 8% of a shift of 0.5 eV. In five defects' cells, a cutoff of 600 eV or four k-points moved r²SCAN's shifts by at most 0.01 eV, or 2% of their mean size. Between gases, such shifts were within about 5% of those of PySCF with all electrons, though each metal had only two or three gases. No larger cell was tried, and no second code has repeated a film. Against hydroxyls' measured O 1s shifts in eight crystalline hydroxides and oxyhydroxides, r²SCAN's were 14% (0.16 eV) off on average, mostly too small, which passes our bar of 25%. LAK's and HSE06's were 12% off. In amorphous InGaZnO₄, ZnGa₂O₄ and ZnAl₂O₄, seven separations of O 1s from a metal's line, less the same in that metal's own oxide, were 92% (0.23 eV) off in r²SCAN, which misses that bar, though the sources themselves scatter by 0.1 to 0.3 eV. The shifts of metal–metal bonds in GaSe and InSe had the right sign and were 33% too small, but are too few for a test. No shift at a vacancy or a hydride was checked. Sites with no such form, which can be most of them, give no value. Two sites that lead to one form count once, and a quantity is over those that have it in all its methods. The methods share their atoms, so they can agree on a difference that is only the sample's scatter."], "members": [{"member": "In:Ga:Zn = 1:0:1, cooled at 10 K/ps", "note": "Over 7 values, with a standard error of about 0.11. In 2, the form leaves a lasting rearrangement of the film. In 1, the form lies over another that a wider search found at its site.", "r²SCAN": 0.13, "LAK": 0.13, "HSE06": 0.12}, {"member": "In:Ga:Zn = 2:1:2, cooled at 10 K/ps", "note": "Over 4 values, with a standard error of about 0.10. In 1, the form leaves a lasting rearrangement of the film.", "r²SCAN": 0.09, "LAK": 0.08, "HSE06": 0.07}, {"member": "In:Ga:Zn = 1:1:1, cooled at 10 K/ps", "note": "Over 9 values, with a standard error of about 0.09. In 2, the form leaves a lasting rearrangement of the film. In 1, the form relaxes to another structure in HSE06.", "LAK": 0.2}]}, {"quantity": "the mean over a film of the In 3d shift of the nearest metal to an H on metal at charge −1 (with two electrons trapped on metals), with the hole, in eV", "methods_and_checks": ["Plane-wave PAW DFT in VASP 6.6.1, with the potentials In_d, Ga_d_GW, Zn, O and H, at 450 eV, in a periodic amorphous cell of about 72 metal atoms, made self-consistent at the one k-point (¼, ¼, ¼). Each run begins with a rough one in PBEsol, which in a charged cell gives a BRMIX warning, as it starts from neutral atoms. Every run is a single point at a structure that r²SCAN relaxed in our DFT code, in a cell that a learned potential had quenched. A defect's structure is a minimum from a search about one site. It needn't be the lowest there, nor its charge the stable one. The cell has one defect for about 100 O, and a uniform background cancels any charge. Its O are matched to the perfect film's by the least movement, which also names any vacant site, and a distance from the defect is from the nearest of that site and its H. r²SCAN and LAK are meta-GGAs, and HSE06 is a screened hybrid. A shift is a core electron's binding energy, as XPS sees it, less its element's mean in the perfect cell. An initial-state shift has no hole, and is that of the depth of r²SCAN's 1s level, for the metals too. A shift with the hole comes from the cost in total energy of taking an electron from one atom's O 1s, In 3d, Ga 2p or Zn 2p shell and out of the cell, while the valence electrons relax, without spin, and the atoms and the other core electrons are held. That cost less the 1s level's depth is set against its mean over eight O, or two atoms of that metal, drawn at random from the perfect cell, and the difference is added to the initial-state shift. A defect's cell is aligned with the perfect one on the levels of the half of the atoms that lie furthest from the defect. The atoms described are any hydroxyl's O, the nearest metal to any H on metal and, where electrons are trapped, the nearby metal or pair of metals whose spheres gain most s electrons in r²SCAN. Beside an H, those must also match the metals that hold the electrons in our DFT code. If that leaves no O or no metal, the most changed one is added, which is that within 4 Å whose 1s level the defect moves most, up or down. In, Ga and Zn count as bonded to O within 2.65, 2.35 and 2.5 Å, and to H within 2.45, 2.2 and 2.25, and H to O within 1.3. An initial-state shift can have the wrong sign beside a defect: in our first 450 or so defects, r²SCAN's hole added 0.4 to 1.0 eV at a hydroxyl, and took 0.3 to 1.0 eV from a metal with trapped electrons, 0.2 ± 0.1 from a hydride's metal and 0.1 ± 0.2 from an O beside a vacancy. Beside a charged defect that was alone, with no free carriers, the shifts would be roughly 0.2 eV higher for each positive charge and lower for each negative one, which can be 100% of them, and that isn't added. The few drawn atoms leave the zero of the shifts with a hole unsure by about 0.04 eV, or 8% of a shift of 0.5 eV. In five defects' cells, a cutoff of 600 eV or four k-points moved r²SCAN's shifts by at most 0.01 eV, or 2% of their mean size. Between gases, such shifts were within about 5% of those of PySCF with all electrons, though each metal had only two or three gases. No larger cell was tried, and no second code has repeated a film. Against hydroxyls' measured O 1s shifts in eight crystalline hydroxides and oxyhydroxides, r²SCAN's were 14% (0.16 eV) off on average, mostly too small, which passes our bar of 25%. LAK's and HSE06's were 12% off. In amorphous InGaZnO₄, ZnGa₂O₄ and ZnAl₂O₄, seven separations of O 1s from a metal's line, less the same in that metal's own oxide, were 92% (0.23 eV) off in r²SCAN, which misses that bar, though the sources themselves scatter by 0.1 to 0.3 eV. The shifts of metal–metal bonds in GaSe and InSe had the right sign and were 33% too small, but are too few for a test. No shift at a vacancy or a hydride was checked. Sites with no such form, which can be most of them, give no value. Two sites that lead to one form count once, and a quantity is over those that have it in all its methods. The methods share their atoms, so they can agree on a difference that is only the sample's scatter."], "members": [{"member": "In:Ga:Zn = 1:0:1, cooled at 10 K/ps", "note": "Over 5 values, with a standard error of about 0.14. In 5, the form is shallow in r²SCAN, and may ionise in a larger cell. In 5, the form is of a sort that in HSE06 is almost never as stable as charge +1, except in Ga-rich films with no In. In 1, the form relaxes to another structure in HSE06. In 2, the form lies over another that a wider search found at its site.", "r²SCAN": 0.01, "LAK": 0.01, "HSE06": -0.01}, {"member": "In:Ga:Zn = 2:1:2, cooled at 10 K/ps", "note": "Over 10 values, with a standard error of about 0.06. In 10, the form is of a sort that in HSE06 is almost never as stable as charge +1, except in Ga-rich films with no In. In 8, the form is shallow in r²SCAN, and may ionise in a larger cell. In 2, the form leaves a lasting rearrangement of the film. In 6, the form lies over another that a wider search found at its site. In 1, the form relaxes to another structure in HSE06.", "r²SCAN": -0.11, "LAK": -0.13, "HSE06": -0.13}, {"member": "In:Ga:Zn = 1:1:1, cooled at 10 K/ps", "note": "Over 16 values, with a standard error of about 0.07. In 9, the form is shallow in r²SCAN, and may ionise in a larger cell. In 13, the form lies over another that a wider search found at its site. In 16, the form is of a sort that in HSE06 is almost never as stable as charge +1, except in Ga-rich films with no In. In 2, the form leaves a lasting rearrangement of the film.", "HSE06": -0.21}, {"member": "In:Ga:Zn = 1:2:1, cooled at 10 K/ps", "note": "Over 4 values, with a standard error of about 0.05. In 2, the form lies over another that a wider search found at its site. In 4, the form is of a sort that in HSE06 is almost never as stable as charge +1, except in Ga-rich films with no In. In 1, the form is shallow in r²SCAN, and may ionise in a larger cell.", "r²SCAN": -0.01, "LAK": -0.02, "HSE06": -0.03}]}, {"quantity": "the mean over a film of the O 1s shift of the most changed O within 4 Å at charge +1, with the hole, in eV", "methods_and_checks": ["Plane-wave PAW DFT in VASP 6.6.1, with the potentials In_d, Ga_d_GW, Zn, O and H, at 450 eV, in a periodic amorphous cell of about 72 metal atoms, made self-consistent at the one k-point (¼, ¼, ¼). Each run begins with a rough one in PBEsol, which in a charged cell gives a BRMIX warning, as it starts from neutral atoms. Every run is a single point at a structure that r²SCAN relaxed in our DFT code, in a cell that a learned potential had quenched. A defect's structure is a minimum from a search about one site. It needn't be the lowest there, nor its charge the stable one. The cell has one defect for about 100 O, and a uniform background cancels any charge. Its O are matched to the perfect film's by the least movement, which also names any vacant site, and a distance from the defect is from the nearest of that site and its H. r²SCAN and LAK are meta-GGAs, and HSE06 is a screened hybrid. A shift is a core electron's binding energy, as XPS sees it, less its element's mean in the perfect cell. An initial-state shift has no hole, and is that of the depth of r²SCAN's 1s level, for the metals too. A shift with the hole comes from the cost in total energy of taking an electron from one atom's O 1s, In 3d, Ga 2p or Zn 2p shell and out of the cell, while the valence electrons relax, without spin, and the atoms and the other core electrons are held. That cost less the 1s level's depth is set against its mean over eight O, or two atoms of that metal, drawn at random from the perfect cell, and the difference is added to the initial-state shift. A defect's cell is aligned with the perfect one on the levels of the half of the atoms that lie furthest from the defect. The atoms described are any hydroxyl's O, the nearest metal to any H on metal and, where electrons are trapped, the nearby metal or pair of metals whose spheres gain most s electrons in r²SCAN. Beside an H, those must also match the metals that hold the electrons in our DFT code. If that leaves no O or no metal, the most changed one is added, which is that within 4 Å whose 1s level the defect moves most, up or down. In, Ga and Zn count as bonded to O within 2.65, 2.35 and 2.5 Å, and to H within 2.45, 2.2 and 2.25, and H to O within 1.3. An initial-state shift can have the wrong sign beside a defect: in our first 450 or so defects, r²SCAN's hole added 0.4 to 1.0 eV at a hydroxyl, and took 0.3 to 1.0 eV from a metal with trapped electrons, 0.2 ± 0.1 from a hydride's metal and 0.1 ± 0.2 from an O beside a vacancy. Beside a charged defect that was alone, with no free carriers, the shifts would be roughly 0.2 eV higher for each positive charge and lower for each negative one, which can be 100% of them, and that isn't added. The few drawn atoms leave the zero of the shifts with a hole unsure by about 0.04 eV, or 8% of a shift of 0.5 eV. In five defects' cells, a cutoff of 600 eV or four k-points moved r²SCAN's shifts by at most 0.01 eV, or 2% of their mean size. Between gases, such shifts were within about 5% of those of PySCF with all electrons, though each metal had only two or three gases. No larger cell was tried, and no second code has repeated a film. Against hydroxyls' measured O 1s shifts in eight crystalline hydroxides and oxyhydroxides, r²SCAN's were 14% (0.16 eV) off on average, mostly too small, which passes our bar of 25%. LAK's and HSE06's were 12% off. In amorphous InGaZnO₄, ZnGa₂O₄ and ZnAl₂O₄, seven separations of O 1s from a metal's line, less the same in that metal's own oxide, were 92% (0.23 eV) off in r²SCAN, which misses that bar, though the sources themselves scatter by 0.1 to 0.3 eV. The shifts of metal–metal bonds in GaSe and InSe had the right sign and were 33% too small, but are too few for a test. No shift at a vacancy or a hydride was checked. Sites with no such form, which can be most of them, give no value. Two sites that lead to one form count once, and a quantity is over those that have it in all its methods. The methods share their atoms, so they can agree on a difference that is only the sample's scatter."], "members": [{"member": "In:Ga:Zn = 1:0:1, cooled at 10 K/ps", "note": "Over 21 values, with a standard error of about 0.05. In 5, the form leaves a lasting rearrangement of the film. In 1, the form lies over another that a wider search found at its site. In 1, the form relaxes to another structure in HSE06.", "r²SCAN": 0.07, "LAK": 0.07, "HSE06": 0.08}, {"member": "In:Ga:Zn = 2:1:2, cooled at 10 K/ps", "note": "Over 21 values, with a standard error of about 0.08. In 4, the form leaves a lasting rearrangement of the film. In 1, the form lies over another that a wider search found at its site.", "r²SCAN": 0.11, "LAK": 0.12, "HSE06": 0.11}, {"member": "In:Ga:Zn = 1:1:1, cooled at 10 K/ps", "note": "Over 48 values, with a standard error of about 0.06. In 10, the form leaves a lasting rearrangement of the film. In 4, the form lies over another that a wider search found at its site. In 2, the form relaxes to another structure in HSE06.", "r²SCAN": 0.16, "LAK": 0.17, "HSE06": 0.17}, {"member": "In:Ga:Zn = 1:2:1, cooled at 10 K/ps", "note": "Over 24 values, with a standard error of about 0.10. In 7, the form leaves a lasting rearrangement of the film. In 2, the form lies over another that a wider search found at its site.", "r²SCAN": 0.24, "LAK": 0.25, "HSE06": 0.26}, {"member": "In:Ga:Zn = 1:4:1, cooled at 10 K/ps", "note": "Over 24 values, with a standard error of about 0.10. In 1, the form leaves a lasting rearrangement of the film.", "r²SCAN": 0.37, "LAK": 0.38, "HSE06": 0.39}], "agreement": {"margin": 0.14, "all methods": {"on_each_member's_sign": {"agree": 3, "disagree": 0, "too_close_to_tell": 2}, "on_each_pair's_order": {"agree": 4, "disagree": 0, "too_close_to_tell": 6}}, "LAK against r²SCAN": {"on_each_member's_sign": {"agree": 3, "disagree": 0, "too_close_to_tell": 2}, "on_each_pair's_order": {"agree": 4, "disagree": 0, "too_close_to_tell": 6}, "mean_difference": 0.008, "mean_absolute_difference_as_percent_of_the_mean_size": 4.2, "mean_absolute_difference_in_changes_between_members_as_percent_of_their_mean_size": 2.7}, "HSE06 against r²SCAN": {"on_each_member's_sign": {"agree": 3, "disagree": 0, "too_close_to_tell": 2}, "on_each_pair's_order": {"agree": 4, "disagree": 0, "too_close_to_tell": 6}, "mean_difference": 0.012, "mean_absolute_difference_as_percent_of_the_mean_size": 6.3, "mean_absolute_difference_in_changes_between_members_as_percent_of_their_mean_size": 6.8}}}, {"quantity": "the mean over a film of the O 1s shift of the most changed O within 4 Å at charge −1 (with two electrons trapped on metals), with the hole, in eV", "methods_and_checks": ["Plane-wave PAW DFT in VASP 6.6.1, with the potentials In_d, Ga_d_GW, Zn, O and H, at 450 eV, in a periodic amorphous cell of about 72 metal atoms, made self-consistent at the one k-point (¼, ¼, ¼). Each run begins with a rough one in PBEsol, which in a charged cell gives a BRMIX warning, as it starts from neutral atoms. Every run is a single point at a structure that r²SCAN relaxed in our DFT code, in a cell that a learned potential had quenched. A defect's structure is a minimum from a search about one site. It needn't be the lowest there, nor its charge the stable one. The cell has one defect for about 100 O, and a uniform background cancels any charge. Its O are matched to the perfect film's by the least movement, which also names any vacant site, and a distance from the defect is from the nearest of that site and its H. r²SCAN and LAK are meta-GGAs, and HSE06 is a screened hybrid. A shift is a core electron's binding energy, as XPS sees it, less its element's mean in the perfect cell. An initial-state shift has no hole, and is that of the depth of r²SCAN's 1s level, for the metals too. A shift with the hole comes from the cost in total energy of taking an electron from one atom's O 1s, In 3d, Ga 2p or Zn 2p shell and out of the cell, while the valence electrons relax, without spin, and the atoms and the other core electrons are held. That cost less the 1s level's depth is set against its mean over eight O, or two atoms of that metal, drawn at random from the perfect cell, and the difference is added to the initial-state shift. A defect's cell is aligned with the perfect one on the levels of the half of the atoms that lie furthest from the defect. The atoms described are any hydroxyl's O, the nearest metal to any H on metal and, where electrons are trapped, the nearby metal or pair of metals whose spheres gain most s electrons in r²SCAN. Beside an H, those must also match the metals that hold the electrons in our DFT code. If that leaves no O or no metal, the most changed one is added, which is that within 4 Å whose 1s level the defect moves most, up or down. In, Ga and Zn count as bonded to O within 2.65, 2.35 and 2.5 Å, and to H within 2.45, 2.2 and 2.25, and H to O within 1.3. An initial-state shift can have the wrong sign beside a defect: in our first 450 or so defects, r²SCAN's hole added 0.4 to 1.0 eV at a hydroxyl, and took 0.3 to 1.0 eV from a metal with trapped electrons, 0.2 ± 0.1 from a hydride's metal and 0.1 ± 0.2 from an O beside a vacancy. Beside a charged defect that was alone, with no free carriers, the shifts would be roughly 0.2 eV higher for each positive charge and lower for each negative one, which can be 100% of them, and that isn't added. The few drawn atoms leave the zero of the shifts with a hole unsure by about 0.04 eV, or 8% of a shift of 0.5 eV. In five defects' cells, a cutoff of 600 eV or four k-points moved r²SCAN's shifts by at most 0.01 eV, or 2% of their mean size. Between gases, such shifts were within about 5% of those of PySCF with all electrons, though each metal had only two or three gases. No larger cell was tried, and no second code has repeated a film. Against hydroxyls' measured O 1s shifts in eight crystalline hydroxides and oxyhydroxides, r²SCAN's were 14% (0.16 eV) off on average, mostly too small, which passes our bar of 25%. LAK's and HSE06's were 12% off. In amorphous InGaZnO₄, ZnGa₂O₄ and ZnAl₂O₄, seven separations of O 1s from a metal's line, less the same in that metal's own oxide, were 92% (0.23 eV) off in r²SCAN, which misses that bar, though the sources themselves scatter by 0.1 to 0.3 eV. The shifts of metal–metal bonds in GaSe and InSe had the right sign and were 33% too small, but are too few for a test. No shift at a vacancy or a hydride was checked. Sites with no such form, which can be most of them, give no value. Two sites that lead to one form count once, and a quantity is over those that have it in all its methods. The methods share their atoms, so they can agree on a difference that is only the sample's scatter."], "members": [{"member": "In:Ga:Zn = 1:0:1, cooled at 10 K/ps", "note": "Over 18 values, with a standard error of about 0.10. In 17, the form is shallow in r²SCAN, and may ionise in a larger cell. In 18, the form is of a sort that in HSE06 is almost never as stable as charge +1, except in Ga-rich films with no In. In 2, the form relaxes to another structure in HSE06. In 8, the form lies over another that a wider search found at its site.", "r²SCAN": -0.34, "LAK": -0.37, "HSE06": -0.37}, {"member": "In:Ga:Zn = 2:1:2, cooled at 10 K/ps", "note": "Over 25 values, with a standard error of about 0.11. In 25, the form is of a sort that in HSE06 is almost never as stable as charge +1, except in Ga-rich films with no In. In 18, the form is shallow in r²SCAN, and may ionise in a larger cell. In 5, the form leaves a lasting rearrangement of the film. In 12, the form lies over another that a wider search found at its site. In 1, the form relaxes to another structure in HSE06.", "r²SCAN": -0.14, "LAK": -0.15, "HSE06": -0.15}, {"member": "In:Ga:Zn = 1:1:1, cooled at 10 K/ps", "note": "Over 66 values, with a standard error of about 0.06. In 13, the form leaves a lasting rearrangement of the film. In 44, the form lies over another that a wider search found at its site. In 66, the form is of a sort that in HSE06 is almost never as stable as charge +1, except in Ga-rich films with no In. In 36, the form is shallow in r²SCAN, and may ionise in a larger cell. In 2, the form relaxes to another structure in HSE06.", "r²SCAN": -0.38, "LAK": -0.4, "HSE06": -0.41}, {"member": "In:Ga:Zn = 1:2:1, cooled at 10 K/ps", "note": "Over 28 values, with a standard error of about 0.08. In 28, the form is of a sort that in HSE06 is almost never as stable as charge +1, except in Ga-rich films with no In. In 7, the form leaves a lasting rearrangement of the film. In 13, the form lies over another that a wider search found at its site. In 9, the form is shallow in r²SCAN, and may ionise in a larger cell. In 1, the form relaxes to another structure in HSE06.", "r²SCAN": -0.37, "LAK": -0.39, "HSE06": -0.4}, {"member": "In:Ga:Zn = 1:4:1, cooled at 10 K/ps", "note": "Over 26 values, with a standard error of about 0.10. In 13, the form lies over another that a wider search found at its site. In 26, the form is of a sort that in HSE06 is almost never as stable as charge +1, except in Ga-rich films with no In. In 4, the form leaves a lasting rearrangement of the film. In 6, the form is shallow in r²SCAN, and may ionise in a larger cell.", "r²SCAN": -0.34, "LAK": -0.35, "HSE06": -0.35}], "agreement": {"margin": 0.16, "all methods": {"on_each_member's_sign": {"agree": 4, "disagree": 0, "too_close_to_tell": 1}, "on_each_pair's_order": {"agree": 4, "disagree": 0, "too_close_to_tell": 6}}, "LAK against r²SCAN": {"on_each_member's_sign": {"agree": 4, "disagree": 0, "too_close_to_tell": 1}, "on_each_pair's_order": {"agree": 4, "disagree": 0, "too_close_to_tell": 6}, "mean_difference": -0.018, "mean_absolute_difference_as_percent_of_the_mean_size": 5.7, "mean_absolute_difference_in_changes_between_members_as_percent_of_their_mean_size": null}, "HSE06 against r²SCAN": {"on_each_member's_sign": {"agree": 4, "disagree": 0, "too_close_to_tell": 1}, "on_each_pair's_order": {"agree": 4, "disagree": 0, "too_close_to_tell": 6}, "mean_difference": -0.022, "mean_absolute_difference_as_percent_of_the_mean_size": 7.0, "mean_absolute_difference_in_changes_between_members_as_percent_of_their_mean_size": null}}}, {"quantity": "the mean over a film of the Zn 2p shift of a metal with a share of the trapped electrons at charge −1 (with two electrons trapped on metals), with the hole, in eV", "methods_and_checks": ["Plane-wave PAW DFT in VASP 6.6.1, with the potentials In_d, Ga_d_GW, Zn, O and H, at 450 eV, in a periodic amorphous cell of about 72 metal atoms, made self-consistent at the one k-point (¼, ¼, ¼). Each run begins with a rough one in PBEsol, which in a charged cell gives a BRMIX warning, as it starts from neutral atoms. Every run is a single point at a structure that r²SCAN relaxed in our DFT code, in a cell that a learned potential had quenched. A defect's structure is a minimum from a search about one site. It needn't be the lowest there, nor its charge the stable one. The cell has one defect for about 100 O, and a uniform background cancels any charge. Its O are matched to the perfect film's by the least movement, which also names any vacant site, and a distance from the defect is from the nearest of that site and its H. r²SCAN and LAK are meta-GGAs, and HSE06 is a screened hybrid. A shift is a core electron's binding energy, as XPS sees it, less its element's mean in the perfect cell. An initial-state shift has no hole, and is that of the depth of r²SCAN's 1s level, for the metals too. A shift with the hole comes from the cost in total energy of taking an electron from one atom's O 1s, In 3d, Ga 2p or Zn 2p shell and out of the cell, while the valence electrons relax, without spin, and the atoms and the other core electrons are held. That cost less the 1s level's depth is set against its mean over eight O, or two atoms of that metal, drawn at random from the perfect cell, and the difference is added to the initial-state shift. A defect's cell is aligned with the perfect one on the levels of the half of the atoms that lie furthest from the defect. The atoms described are any hydroxyl's O, the nearest metal to any H on metal and, where electrons are trapped, the nearby metal or pair of metals whose spheres gain most s electrons in r²SCAN. Beside an H, those must also match the metals that hold the electrons in our DFT code. If that leaves no O or no metal, the most changed one is added, which is that within 4 Å whose 1s level the defect moves most, up or down. In, Ga and Zn count as bonded to O within 2.65, 2.35 and 2.5 Å, and to H within 2.45, 2.2 and 2.25, and H to O within 1.3. An initial-state shift can have the wrong sign beside a defect: in our first 450 or so defects, r²SCAN's hole added 0.4 to 1.0 eV at a hydroxyl, and took 0.3 to 1.0 eV from a metal with trapped electrons, 0.2 ± 0.1 from a hydride's metal and 0.1 ± 0.2 from an O beside a vacancy. Beside a charged defect that was alone, with no free carriers, the shifts would be roughly 0.2 eV higher for each positive charge and lower for each negative one, which can be 100% of them, and that isn't added. The few drawn atoms leave the zero of the shifts with a hole unsure by about 0.04 eV, or 8% of a shift of 0.5 eV. In five defects' cells, a cutoff of 600 eV or four k-points moved r²SCAN's shifts by at most 0.01 eV, or 2% of their mean size. Between gases, such shifts were within about 5% of those of PySCF with all electrons, though each metal had only two or three gases. No larger cell was tried, and no second code has repeated a film. Against hydroxyls' measured O 1s shifts in eight crystalline hydroxides and oxyhydroxides, r²SCAN's were 14% (0.16 eV) off on average, mostly too small, which passes our bar of 25%. LAK's and HSE06's were 12% off. In amorphous InGaZnO₄, ZnGa₂O₄ and ZnAl₂O₄, seven separations of O 1s from a metal's line, less the same in that metal's own oxide, were 92% (0.23 eV) off in r²SCAN, which misses that bar, though the sources themselves scatter by 0.1 to 0.3 eV. The shifts of metal–metal bonds in GaSe and InSe had the right sign and were 33% too small, but are too few for a test. No shift at a vacancy or a hydride was checked. Sites with no such form, which can be most of them, give no value. Two sites that lead to one form count once, and a quantity is over those that have it in all its methods. The methods share their atoms, so they can agree on a difference that is only the sample's scatter."], "members": [{"member": "In:Ga:Zn = 1:0:1, cooled at 10 K/ps", "note": "Over 7 values, with a standard error of about 0.13. In 6, the form is shallow in r²SCAN, and may ionise in a larger cell. In 7, the form is of a sort that in HSE06 is almost never as stable as charge +1, except in Ga-rich films with no In. In 3, the form lies over another that a wider search found at its site.", "r²SCAN": 0.1, "LAK": 0.02, "HSE06": 0.04}, {"member": "In:Ga:Zn = 2:1:2, cooled at 10 K/ps", "note": "Over 5 values, with a standard error of about 0.18. In 4, the form is shallow in r²SCAN, and may ionise in a larger cell. In 2, the form leaves a lasting rearrangement of the film. In 5, the form is of a sort that in HSE06 is almost never as stable as charge +1, except in Ga-rich films with no In. In 1, the form lies over another that a wider search found at its site.", "r²SCAN": 0.03, "LAK": -0.05, "HSE06": -0.03}, {"member": "In:Ga:Zn = 1:1:1, cooled at 10 K/ps", "note": "Over 27 values, with a standard error of about 0.06. In 7, the form leaves a lasting rearrangement of the film. In 17, the form lies over another that a wider search found at its site. In 27, the form is of a sort that in HSE06 is almost never as stable as charge +1, except in Ga-rich films with no In. In 13, the form is shallow in r²SCAN, and may ionise in a larger cell.", "r²SCAN": -0.07, "LAK": -0.12, "HSE06": -0.13}, {"member": "In:Ga:Zn = 1:2:1, cooled at 10 K/ps", "note": "Over 7 values, with a standard error of about 0.08. In 7, the form is of a sort that in HSE06 is almost never as stable as charge +1, except in Ga-rich films with no In. In 3, the form is shallow in r²SCAN, and may ionise in a larger cell. In 3, the form lies over another that a wider search found at its site.", "r²SCAN": -0.21, "LAK": -0.26, "HSE06": -0.27}, {"member": "In:Ga:Zn = 1:4:1, cooled at 10 K/ps", "note": "Over 4 values, with a standard error of about 0.19. In 1, the form is shallow in r²SCAN, and may ionise in a larger cell. In 4, the form is of a sort that in HSE06 is almost never as stable as charge +1, except in Ga-rich films with no In. In 1, the form leaves a lasting rearrangement of the film. In 2, the form lies over another that a wider search found at its site.", "r²SCAN": -0.04, "LAK": -0.08, "HSE06": -0.09}], "agreement": {"margin": 0.27, "all methods": {"on_each_member's_sign": {"agree": 0, "disagree": 0, "too_close_to_tell": 5}, "on_each_pair's_order": {"agree": 1, "disagree": 0, "too_close_to_tell": 9}}, "LAK against r²SCAN": {"on_each_member's_sign": {"agree": 0, "disagree": 0, "too_close_to_tell": 5}, "on_each_pair's_order": {"agree": 1, "disagree": 0, "too_close_to_tell": 9}, "mean_difference": -0.06, "mean_absolute_difference_as_percent_of_the_mean_size": null, "mean_absolute_difference_in_changes_between_members_as_percent_of_their_mean_size": null}, "HSE06 against r²SCAN": {"on_each_member's_sign": {"agree": 0, "disagree": 0, "too_close_to_tell": 5}, "on_each_pair's_order": {"agree": 1, "disagree": 0, "too_close_to_tell": 9}, "mean_difference": -0.058, "mean_absolute_difference_as_percent_of_the_mean_size": null, "mean_absolute_difference_in_changes_between_members_as_percent_of_their_mean_size": null}}}, {"quantity": "the mean over a film of the Zn 2p shift of the nearest metal to an H on metal at charge +1, with the hole, in eV", "methods_and_checks": ["Plane-wave PAW DFT in VASP 6.6.1, with the potentials In_d, Ga_d_GW, Zn, O and H, at 450 eV, in a periodic amorphous cell of about 72 metal atoms, made self-consistent at the one k-point (¼, ¼, ¼). Each run begins with a rough one in PBEsol, which in a charged cell gives a BRMIX warning, as it starts from neutral atoms. Every run is a single point at a structure that r²SCAN relaxed in our DFT code, in a cell that a learned potential had quenched. A defect's structure is a minimum from a search about one site. It needn't be the lowest there, nor its charge the stable one. The cell has one defect for about 100 O, and a uniform background cancels any charge. Its O are matched to the perfect film's by the least movement, which also names any vacant site, and a distance from the defect is from the nearest of that site and its H. r²SCAN and LAK are meta-GGAs, and HSE06 is a screened hybrid. A shift is a core electron's binding energy, as XPS sees it, less its element's mean in the perfect cell. An initial-state shift has no hole, and is that of the depth of r²SCAN's 1s level, for the metals too. A shift with the hole comes from the cost in total energy of taking an electron from one atom's O 1s, In 3d, Ga 2p or Zn 2p shell and out of the cell, while the valence electrons relax, without spin, and the atoms and the other core electrons are held. That cost less the 1s level's depth is set against its mean over eight O, or two atoms of that metal, drawn at random from the perfect cell, and the difference is added to the initial-state shift. A defect's cell is aligned with the perfect one on the levels of the half of the atoms that lie furthest from the defect. The atoms described are any hydroxyl's O, the nearest metal to any H on metal and, where electrons are trapped, the nearby metal or pair of metals whose spheres gain most s electrons in r²SCAN. Beside an H, those must also match the metals that hold the electrons in our DFT code. If that leaves no O or no metal, the most changed one is added, which is that within 4 Å whose 1s level the defect moves most, up or down. In, Ga and Zn count as bonded to O within 2.65, 2.35 and 2.5 Å, and to H within 2.45, 2.2 and 2.25, and H to O within 1.3. An initial-state shift can have the wrong sign beside a defect: in our first 450 or so defects, r²SCAN's hole added 0.4 to 1.0 eV at a hydroxyl, and took 0.3 to 1.0 eV from a metal with trapped electrons, 0.2 ± 0.1 from a hydride's metal and 0.1 ± 0.2 from an O beside a vacancy. Beside a charged defect that was alone, with no free carriers, the shifts would be roughly 0.2 eV higher for each positive charge and lower for each negative one, which can be 100% of them, and that isn't added. The few drawn atoms leave the zero of the shifts with a hole unsure by about 0.04 eV, or 8% of a shift of 0.5 eV. In five defects' cells, a cutoff of 600 eV or four k-points moved r²SCAN's shifts by at most 0.01 eV, or 2% of their mean size. Between gases, such shifts were within about 5% of those of PySCF with all electrons, though each metal had only two or three gases. No larger cell was tried, and no second code has repeated a film. Against hydroxyls' measured O 1s shifts in eight crystalline hydroxides and oxyhydroxides, r²SCAN's were 14% (0.16 eV) off on average, mostly too small, which passes our bar of 25%. LAK's and HSE06's were 12% off. In amorphous InGaZnO₄, ZnGa₂O₄ and ZnAl₂O₄, seven separations of O 1s from a metal's line, less the same in that metal's own oxide, were 92% (0.23 eV) off in r²SCAN, which misses that bar, though the sources themselves scatter by 0.1 to 0.3 eV. The shifts of metal–metal bonds in GaSe and InSe had the right sign and were 33% too small, but are too few for a test. No shift at a vacancy or a hydride was checked. Sites with no such form, which can be most of them, give no value. Two sites that lead to one form count once, and a quantity is over those that have it in all its methods. The methods share their atoms, so they can agree on a difference that is only the sample's scatter."], "members": [{"member": "In:Ga:Zn = 1:0:1, cooled at 10 K/ps", "note": "Over 14 values, with a standard error of about 0.06. In 3, the form leaves a lasting rearrangement of the film. In 1, the form relaxes to another structure in HSE06.", "r²SCAN": 0.36, "LAK": 0.33, "HSE06": 0.36}, {"member": "In:Ga:Zn = 2:1:2, cooled at 10 K/ps", "note": "Over 8 values, with a standard error of about 0.09. In 2, the form leaves a lasting rearrangement of the film. In 1, the form lies over another that a wider search found at its site.", "r²SCAN": 0.4, "LAK": 0.37, "HSE06": 0.39}, {"member": "In:Ga:Zn = 1:1:1, cooled at 10 K/ps", "note": "Over 17 values, with a standard error of about 0.09. In 4, the form leaves a lasting rearrangement of the film. In 1, the form lies over another that a wider search found at its site. In 1, the form relaxes to another structure in HSE06.", "r²SCAN": 0.35, "LAK": 0.34, "HSE06": 0.36}, {"member": "In:Ga:Zn = 1:2:1, cooled at 10 K/ps", "note": "Over 4 values, with a standard error of about 0.18. In 2, the form leaves a lasting rearrangement of the film. In 2, the form lies over another that a wider search found at its site.", "LAK": 0.15, "HSE06": 0.17}]}, {"quantity": "the mean over a film of the Zn 2p shift of the nearest metal to an H on metal at charge −1 (with two electrons trapped on metals), with the hole, in eV", "methods_and_checks": ["Plane-wave PAW DFT in VASP 6.6.1, with the potentials In_d, Ga_d_GW, Zn, O and H, at 450 eV, in a periodic amorphous cell of about 72 metal atoms, made self-consistent at the one k-point (¼, ¼, ¼). Each run begins with a rough one in PBEsol, which in a charged cell gives a BRMIX warning, as it starts from neutral atoms. Every run is a single point at a structure that r²SCAN relaxed in our DFT code, in a cell that a learned potential had quenched. A defect's structure is a minimum from a search about one site. It needn't be the lowest there, nor its charge the stable one. The cell has one defect for about 100 O, and a uniform background cancels any charge. Its O are matched to the perfect film's by the least movement, which also names any vacant site, and a distance from the defect is from the nearest of that site and its H. r²SCAN and LAK are meta-GGAs, and HSE06 is a screened hybrid. A shift is a core electron's binding energy, as XPS sees it, less its element's mean in the perfect cell. An initial-state shift has no hole, and is that of the depth of r²SCAN's 1s level, for the metals too. A shift with the hole comes from the cost in total energy of taking an electron from one atom's O 1s, In 3d, Ga 2p or Zn 2p shell and out of the cell, while the valence electrons relax, without spin, and the atoms and the other core electrons are held. That cost less the 1s level's depth is set against its mean over eight O, or two atoms of that metal, drawn at random from the perfect cell, and the difference is added to the initial-state shift. A defect's cell is aligned with the perfect one on the levels of the half of the atoms that lie furthest from the defect. The atoms described are any hydroxyl's O, the nearest metal to any H on metal and, where electrons are trapped, the nearby metal or pair of metals whose spheres gain most s electrons in r²SCAN. Beside an H, those must also match the metals that hold the electrons in our DFT code. If that leaves no O or no metal, the most changed one is added, which is that within 4 Å whose 1s level the defect moves most, up or down. In, Ga and Zn count as bonded to O within 2.65, 2.35 and 2.5 Å, and to H within 2.45, 2.2 and 2.25, and H to O within 1.3. An initial-state shift can have the wrong sign beside a defect: in our first 450 or so defects, r²SCAN's hole added 0.4 to 1.0 eV at a hydroxyl, and took 0.3 to 1.0 eV from a metal with trapped electrons, 0.2 ± 0.1 from a hydride's metal and 0.1 ± 0.2 from an O beside a vacancy. Beside a charged defect that was alone, with no free carriers, the shifts would be roughly 0.2 eV higher for each positive charge and lower for each negative one, which can be 100% of them, and that isn't added. The few drawn atoms leave the zero of the shifts with a hole unsure by about 0.04 eV, or 8% of a shift of 0.5 eV. In five defects' cells, a cutoff of 600 eV or four k-points moved r²SCAN's shifts by at most 0.01 eV, or 2% of their mean size. Between gases, such shifts were within about 5% of those of PySCF with all electrons, though each metal had only two or three gases. No larger cell was tried, and no second code has repeated a film. Against hydroxyls' measured O 1s shifts in eight crystalline hydroxides and oxyhydroxides, r²SCAN's were 14% (0.16 eV) off on average, mostly too small, which passes our bar of 25%. LAK's and HSE06's were 12% off. In amorphous InGaZnO₄, ZnGa₂O₄ and ZnAl₂O₄, seven separations of O 1s from a metal's line, less the same in that metal's own oxide, were 92% (0.23 eV) off in r²SCAN, which misses that bar, though the sources themselves scatter by 0.1 to 0.3 eV. The shifts of metal–metal bonds in GaSe and InSe had the right sign and were 33% too small, but are too few for a test. No shift at a vacancy or a hydride was checked. Sites with no such form, which can be most of them, give no value. Two sites that lead to one form count once, and a quantity is over those that have it in all its methods. The methods share their atoms, so they can agree on a difference that is only the sample's scatter."], "members": [{"member": "In:Ga:Zn = 1:0:1, cooled at 10 K/ps", "note": "Over 12 values, with a standard error of about 0.08. In 11, the form is shallow in r²SCAN, and may ionise in a larger cell. In 5, the form lies over another that a wider search found at its site. In 12, the form is of a sort that in HSE06 is almost never as stable as charge +1, except in Ga-rich films with no In. In 1, the form relaxes to another structure in HSE06.", "r²SCAN": 0.17, "LAK": 0.14, "HSE06": 0.13}, {"member": "In:Ga:Zn = 2:1:2, cooled at 10 K/ps", "note": "Over 7 values, with a standard error of about 0.07. In 7, the form is of a sort that in HSE06 is almost never as stable as charge +1, except in Ga-rich films with no In. In 3, the form lies over another that a wider search found at its site. In 3, the form is shallow in r²SCAN, and may ionise in a larger cell."}, {"member": "In:Ga:Zn = 1:1:1, cooled at 10 K/ps", "note": "Over 24 values, with a standard error of about 0.05. In 10, the form is shallow in r²SCAN, and may ionise in a larger cell. In 24, the form is of a sort that in HSE06 is almost never as stable as charge +1, except in Ga-rich films with no In. In 14, the form lies over another that a wider search found at its site. In 4, the form leaves a lasting rearrangement of the film.", "r²SCAN": 0.03, "LAK": 0.01, "HSE06": 0.01}, {"member": "In:Ga:Zn = 1:2:1, cooled at 10 K/ps", "note": "Over 9 values, with a standard error of about 0.08. In 4, the form lies over another that a wider search found at its site. In 9, the form is of a sort that in HSE06 is almost never as stable as charge +1, except in Ga-rich films with no In. In 1, the form leaves a lasting rearrangement of the film. In 3, the form is shallow in r²SCAN, and may ionise in a larger cell.", "r²SCAN": 0.11, "LAK": 0.1, "HSE06": 0.1}, {"member": "In:Ga:Zn = 1:4:1, cooled at 10 K/ps", "note": "Over 6 values, with a standard error of about 0.17. In 2, the form is shallow in r²SCAN, and may ionise in a larger cell. In 4, the form lies over another that a wider search found at its site. In 6, the form is of a sort that in HSE06 is almost never as stable as charge +1, except in Ga-rich films with no In. In 1, the form leaves a lasting rearrangement of the film.", "r²SCAN": 0.02, "LAK": -0.01, "HSE06": -0.01}]}, {"quantity": "the mean over a film of the change from the perfect film in the mean initial-state shift of the O within 4 Å of the defect at charge +1, in eV", "methods_and_checks": ["Plane-wave PAW DFT in VASP 6.6.1, with the potentials In_d, Ga_d_GW, Zn, O and H, at 450 eV, in a periodic amorphous cell of about 72 metal atoms, made self-consistent at the one k-point (¼, ¼, ¼). Each run begins with a rough one in PBEsol, which in a charged cell gives a BRMIX warning, as it starts from neutral atoms. Every run is a single point at a structure that r²SCAN relaxed in our DFT code, in a cell that a learned potential had quenched. A defect's structure is a minimum from a search about one site. It needn't be the lowest there, nor its charge the stable one. The cell has one defect for about 100 O, and a uniform background cancels any charge. Its O are matched to the perfect film's by the least movement, which also names any vacant site, and a distance from the defect is from the nearest of that site and its H. r²SCAN and LAK are meta-GGAs, and HSE06 is a screened hybrid. A shift is a core electron's binding energy, as XPS sees it, less its element's mean in the perfect cell. An initial-state shift has no hole, and is that of the depth of r²SCAN's 1s level, for the metals too. A shift with the hole comes from the cost in total energy of taking an electron from one atom's O 1s, In 3d, Ga 2p or Zn 2p shell and out of the cell, while the valence electrons relax, without spin, and the atoms and the other core electrons are held. That cost less the 1s level's depth is set against its mean over eight O, or two atoms of that metal, drawn at random from the perfect cell, and the difference is added to the initial-state shift. A defect's cell is aligned with the perfect one on the levels of the half of the atoms that lie furthest from the defect. The atoms described are any hydroxyl's O, the nearest metal to any H on metal and, where electrons are trapped, the nearby metal or pair of metals whose spheres gain most s electrons in r²SCAN. Beside an H, those must also match the metals that hold the electrons in our DFT code. If that leaves no O or no metal, the most changed one is added, which is that within 4 Å whose 1s level the defect moves most, up or down. In, Ga and Zn count as bonded to O within 2.65, 2.35 and 2.5 Å, and to H within 2.45, 2.2 and 2.25, and H to O within 1.3. An initial-state shift can have the wrong sign beside a defect: in our first 450 or so defects, r²SCAN's hole added 0.4 to 1.0 eV at a hydroxyl, and took 0.3 to 1.0 eV from a metal with trapped electrons, 0.2 ± 0.1 from a hydride's metal and 0.1 ± 0.2 from an O beside a vacancy. Beside a charged defect that was alone, with no free carriers, the shifts would be roughly 0.2 eV higher for each positive charge and lower for each negative one, which can be 100% of them, and that isn't added. The few drawn atoms leave the zero of the shifts with a hole unsure by about 0.04 eV, or 8% of a shift of 0.5 eV. In five defects' cells, a cutoff of 600 eV or four k-points moved r²SCAN's shifts by at most 0.01 eV, or 2% of their mean size. Between gases, such shifts were within about 5% of those of PySCF with all electrons, though each metal had only two or three gases. No larger cell was tried, and no second code has repeated a film. Against hydroxyls' measured O 1s shifts in eight crystalline hydroxides and oxyhydroxides, r²SCAN's were 14% (0.16 eV) off on average, mostly too small, which passes our bar of 25%. LAK's and HSE06's were 12% off. In amorphous InGaZnO₄, ZnGa₂O₄ and ZnAl₂O₄, seven separations of O 1s from a metal's line, less the same in that metal's own oxide, were 92% (0.23 eV) off in r²SCAN, which misses that bar, though the sources themselves scatter by 0.1 to 0.3 eV. The shifts of metal–metal bonds in GaSe and InSe had the right sign and were 33% too small, but are too few for a test. No shift at a vacancy or a hydride was checked. Sites with no such form, which can be most of them, give no value. Two sites that lead to one form count once, and a quantity is over those that have it in all its methods. The methods share their atoms, so they can agree on a difference that is only the sample's scatter."], "members": [{"member": "In:Ga:Zn = 1:0:1, cooled at 10 K/ps", "note": "Over 21 values, with a standard error of about 0.02. In 5, the form leaves a lasting rearrangement of the film. In 1, the form lies over another that a wider search found at its site. In 1, the form relaxes to another structure in HSE06.", "r²SCAN": 0.09}, {"member": "In:Ga:Zn = 2:1:2, cooled at 10 K/ps", "note": "Over 21 values, with a standard error of about 0.02. In 4, the form leaves a lasting rearrangement of the film. In 1, the form lies over another that a wider search found at its site.", "r²SCAN": 0.11}, {"member": "In:Ga:Zn = 1:1:1, cooled at 10 K/ps", "note": "Over 48 values, with a standard error of about 0.01. In 10, the form leaves a lasting rearrangement of the film. In 4, the form lies over another that a wider search found at its site. In 2, the form relaxes to another structure in HSE06.", "r²SCAN": 0.11}, {"member": "In:Ga:Zn = 1:2:1, cooled at 10 K/ps", "note": "Over 24 values, with a standard error of about 0.02. In 7, the form leaves a lasting rearrangement of the film. In 2, the form lies over another that a wider search found at its site.", "r²SCAN": 0.1}, {"member": "In:Ga:Zn = 1:4:1, cooled at 10 K/ps", "note": "Over 24 values, with a standard error of about 0.03. In 1, the form leaves a lasting rearrangement of the film.", "r²SCAN": 0.13}]}, {"quantity": "the mean over a film of the change from the perfect film in the mean initial-state shift of the O within 4 Å of the defect at charge −1 (with two electrons trapped on metals), in eV", "methods_and_checks": ["Plane-wave PAW DFT in VASP 6.6.1, with the potentials In_d, Ga_d_GW, Zn, O and H, at 450 eV, in a periodic amorphous cell of about 72 metal atoms, made self-consistent at the one k-point (¼, ¼, ¼). Each run begins with a rough one in PBEsol, which in a charged cell gives a BRMIX warning, as it starts from neutral atoms. Every run is a single point at a structure that r²SCAN relaxed in our DFT code, in a cell that a learned potential had quenched. A defect's structure is a minimum from a search about one site. It needn't be the lowest there, nor its charge the stable one. The cell has one defect for about 100 O, and a uniform background cancels any charge. Its O are matched to the perfect film's by the least movement, which also names any vacant site, and a distance from the defect is from the nearest of that site and its H. r²SCAN and LAK are meta-GGAs, and HSE06 is a screened hybrid. A shift is a core electron's binding energy, as XPS sees it, less its element's mean in the perfect cell. An initial-state shift has no hole, and is that of the depth of r²SCAN's 1s level, for the metals too. A shift with the hole comes from the cost in total energy of taking an electron from one atom's O 1s, In 3d, Ga 2p or Zn 2p shell and out of the cell, while the valence electrons relax, without spin, and the atoms and the other core electrons are held. That cost less the 1s level's depth is set against its mean over eight O, or two atoms of that metal, drawn at random from the perfect cell, and the difference is added to the initial-state shift. A defect's cell is aligned with the perfect one on the levels of the half of the atoms that lie furthest from the defect. The atoms described are any hydroxyl's O, the nearest metal to any H on metal and, where electrons are trapped, the nearby metal or pair of metals whose spheres gain most s electrons in r²SCAN. Beside an H, those must also match the metals that hold the electrons in our DFT code. If that leaves no O or no metal, the most changed one is added, which is that within 4 Å whose 1s level the defect moves most, up or down. In, Ga and Zn count as bonded to O within 2.65, 2.35 and 2.5 Å, and to H within 2.45, 2.2 and 2.25, and H to O within 1.3. An initial-state shift can have the wrong sign beside a defect: in our first 450 or so defects, r²SCAN's hole added 0.4 to 1.0 eV at a hydroxyl, and took 0.3 to 1.0 eV from a metal with trapped electrons, 0.2 ± 0.1 from a hydride's metal and 0.1 ± 0.2 from an O beside a vacancy. Beside a charged defect that was alone, with no free carriers, the shifts would be roughly 0.2 eV higher for each positive charge and lower for each negative one, which can be 100% of them, and that isn't added. The few drawn atoms leave the zero of the shifts with a hole unsure by about 0.04 eV, or 8% of a shift of 0.5 eV. In five defects' cells, a cutoff of 600 eV or four k-points moved r²SCAN's shifts by at most 0.01 eV, or 2% of their mean size. Between gases, such shifts were within about 5% of those of PySCF with all electrons, though each metal had only two or three gases. No larger cell was tried, and no second code has repeated a film. Against hydroxyls' measured O 1s shifts in eight crystalline hydroxides and oxyhydroxides, r²SCAN's were 14% (0.16 eV) off on average, mostly too small, which passes our bar of 25%. LAK's and HSE06's were 12% off. In amorphous InGaZnO₄, ZnGa₂O₄ and ZnAl₂O₄, seven separations of O 1s from a metal's line, less the same in that metal's own oxide, were 92% (0.23 eV) off in r²SCAN, which misses that bar, though the sources themselves scatter by 0.1 to 0.3 eV. The shifts of metal–metal bonds in GaSe and InSe had the right sign and were 33% too small, but are too few for a test. No shift at a vacancy or a hydride was checked. Sites with no such form, which can be most of them, give no value. Two sites that lead to one form count once, and a quantity is over those that have it in all its methods. The methods share their atoms, so they can agree on a difference that is only the sample's scatter."], "members": [{"member": "In:Ga:Zn = 1:0:1, cooled at 10 K/ps", "note": "Over 18 values, with a standard error of about 0.02. In 17, the form is shallow in r²SCAN, and may ionise in a larger cell. In 18, the form is of a sort that in HSE06 is almost never as stable as charge +1, except in Ga-rich films with no In. In 2, the form relaxes to another structure in HSE06. In 8, the form lies over another that a wider search found at its site.", "r²SCAN": -0.04}, {"member": "In:Ga:Zn = 2:1:2, cooled at 10 K/ps", "note": "Over 25 values, with a standard error of about 0.02. In 25, the form is of a sort that in HSE06 is almost never as stable as charge +1, except in Ga-rich films with no In. In 18, the form is shallow in r²SCAN, and may ionise in a larger cell. In 5, the form leaves a lasting rearrangement of the film. In 12, the form lies over another that a wider search found at its site. In 1, the form relaxes to another structure in HSE06.", "r²SCAN": -0.04}, {"member": "In:Ga:Zn = 1:1:1, cooled at 10 K/ps", "note": "Over 66 values, with a standard error of about 0.01. In 13, the form leaves a lasting rearrangement of the film. In 44, the form lies over another that a wider search found at its site. In 66, the form is of a sort that in HSE06 is almost never as stable as charge +1, except in Ga-rich films with no In. In 36, the form is shallow in r²SCAN, and may ionise in a larger cell. In 2, the form relaxes to another structure in HSE06.", "r²SCAN": -0.06}, {"member": "In:Ga:Zn = 1:2:1, cooled at 10 K/ps", "note": "Over 28 values, with a standard error of about 0.02. In 28, the form is of a sort that in HSE06 is almost never as stable as charge +1, except in Ga-rich films with no In. In 7, the form leaves a lasting rearrangement of the film. In 13, the form lies over another that a wider search found at its site. In 9, the form is shallow in r²SCAN, and may ionise in a larger cell. In 1, the form relaxes to another structure in HSE06.", "r²SCAN": -0.08}, {"member": "In:Ga:Zn = 1:4:1, cooled at 10 K/ps", "note": "Over 26 values, with a standard error of about 0.02. In 13, the form lies over another that a wider search found at its site. In 26, the form is of a sort that in HSE06 is almost never as stable as charge +1, except in Ga-rich films with no In. In 4, the form leaves a lasting rearrangement of the film. In 6, the form is shallow in r²SCAN, and may ionise in a larger cell.", "r²SCAN": -0.08}]}, {"quantity": "the mean over a film of the change from the perfect film in the number of the cell's O with an initial-state shift of over +0.8 eV at charge +1", "methods_and_checks": ["Plane-wave PAW DFT in VASP 6.6.1, with the potentials In_d, Ga_d_GW, Zn, O and H, at 450 eV, in a periodic amorphous cell of about 72 metal atoms, made self-consistent at the one k-point (¼, ¼, ¼). Each run begins with a rough one in PBEsol, which in a charged cell gives a BRMIX warning, as it starts from neutral atoms. Every run is a single point at a structure that r²SCAN relaxed in our DFT code, in a cell that a learned potential had quenched. A defect's structure is a minimum from a search about one site. It needn't be the lowest there, nor its charge the stable one. The cell has one defect for about 100 O, and a uniform background cancels any charge. Its O are matched to the perfect film's by the least movement, which also names any vacant site, and a distance from the defect is from the nearest of that site and its H. r²SCAN and LAK are meta-GGAs, and HSE06 is a screened hybrid. A shift is a core electron's binding energy, as XPS sees it, less its element's mean in the perfect cell. An initial-state shift has no hole, and is that of the depth of r²SCAN's 1s level, for the metals too. A shift with the hole comes from the cost in total energy of taking an electron from one atom's O 1s, In 3d, Ga 2p or Zn 2p shell and out of the cell, while the valence electrons relax, without spin, and the atoms and the other core electrons are held. That cost less the 1s level's depth is set against its mean over eight O, or two atoms of that metal, drawn at random from the perfect cell, and the difference is added to the initial-state shift. A defect's cell is aligned with the perfect one on the levels of the half of the atoms that lie furthest from the defect. The atoms described are any hydroxyl's O, the nearest metal to any H on metal and, where electrons are trapped, the nearby metal or pair of metals whose spheres gain most s electrons in r²SCAN. Beside an H, those must also match the metals that hold the electrons in our DFT code. If that leaves no O or no metal, the most changed one is added, which is that within 4 Å whose 1s level the defect moves most, up or down. In, Ga and Zn count as bonded to O within 2.65, 2.35 and 2.5 Å, and to H within 2.45, 2.2 and 2.25, and H to O within 1.3. An initial-state shift can have the wrong sign beside a defect: in our first 450 or so defects, r²SCAN's hole added 0.4 to 1.0 eV at a hydroxyl, and took 0.3 to 1.0 eV from a metal with trapped electrons, 0.2 ± 0.1 from a hydride's metal and 0.1 ± 0.2 from an O beside a vacancy. Beside a charged defect that was alone, with no free carriers, the shifts would be roughly 0.2 eV higher for each positive charge and lower for each negative one, which can be 100% of them, and that isn't added. The few drawn atoms leave the zero of the shifts with a hole unsure by about 0.04 eV, or 8% of a shift of 0.5 eV. In five defects' cells, a cutoff of 600 eV or four k-points moved r²SCAN's shifts by at most 0.01 eV, or 2% of their mean size. Between gases, such shifts were within about 5% of those of PySCF with all electrons, though each metal had only two or three gases. No larger cell was tried, and no second code has repeated a film. Against hydroxyls' measured O 1s shifts in eight crystalline hydroxides and oxyhydroxides, r²SCAN's were 14% (0.16 eV) off on average, mostly too small, which passes our bar of 25%. LAK's and HSE06's were 12% off. In amorphous InGaZnO₄, ZnGa₂O₄ and ZnAl₂O₄, seven separations of O 1s from a metal's line, less the same in that metal's own oxide, were 92% (0.23 eV) off in r²SCAN, which misses that bar, though the sources themselves scatter by 0.1 to 0.3 eV. The shifts of metal–metal bonds in GaSe and InSe had the right sign and were 33% too small, but are too few for a test. No shift at a vacancy or a hydride was checked. Sites with no such form, which can be most of them, give no value. Two sites that lead to one form count once, and a quantity is over those that have it in all its methods. The methods share their atoms, so they can agree on a difference that is only the sample's scatter."], "members": [{"member": "In:Ga:Zn = 1:0:1, cooled at 10 K/ps", "note": "Over 21 values, with a standard error of about 0.08. In 5, the form leaves a lasting rearrangement of the film. In 1, the form lies over another that a wider search found at its site. In 1, the form relaxes to another structure in HSE06.", "r²SCAN": 0.05}, {"member": "In:Ga:Zn = 2:1:2, cooled at 10 K/ps", "note": "Over 21 values, with a standard error of about 0.16. In 4, the form leaves a lasting rearrangement of the film. In 1, the form lies over another that a wider search found at its site.", "r²SCAN": -0.05}, {"member": "In:Ga:Zn = 1:1:1, cooled at 10 K/ps", "note": "Over 48 values, with a standard error of about 0.13. In 10, the form leaves a lasting rearrangement of the film. In 4, the form lies over another that a wider search found at its site. In 2, the form relaxes to another structure in HSE06.", "r²SCAN": 0.65}, {"member": "In:Ga:Zn = 1:2:1, cooled at 10 K/ps", "note": "Over 24 values, with a standard error of about 0.34. In 7, the form leaves a lasting rearrangement of the film. In 2, the form lies over another that a wider search found at its site.", "r²SCAN": 0.54}, {"member": "In:Ga:Zn = 1:4:1, cooled at 10 K/ps", "note": "Over 24 values, with a standard error of about 0.25. In 1, the form leaves a lasting rearrangement of the film.", "r²SCAN": 0.58}]}, {"quantity": "the mean over a film of the change from the perfect film in the number of the cell's O with an initial-state shift of over +0.8 eV at charge −1 (with two electrons trapped on metals)", "methods_and_checks": ["Plane-wave PAW DFT in VASP 6.6.1, with the potentials In_d, Ga_d_GW, Zn, O and H, at 450 eV, in a periodic amorphous cell of about 72 metal atoms, made self-consistent at the one k-point (¼, ¼, ¼). Each run begins with a rough one in PBEsol, which in a charged cell gives a BRMIX warning, as it starts from neutral atoms. Every run is a single point at a structure that r²SCAN relaxed in our DFT code, in a cell that a learned potential had quenched. A defect's structure is a minimum from a search about one site. It needn't be the lowest there, nor its charge the stable one. The cell has one defect for about 100 O, and a uniform background cancels any charge. Its O are matched to the perfect film's by the least movement, which also names any vacant site, and a distance from the defect is from the nearest of that site and its H. r²SCAN and LAK are meta-GGAs, and HSE06 is a screened hybrid. A shift is a core electron's binding energy, as XPS sees it, less its element's mean in the perfect cell. An initial-state shift has no hole, and is that of the depth of r²SCAN's 1s level, for the metals too. A shift with the hole comes from the cost in total energy of taking an electron from one atom's O 1s, In 3d, Ga 2p or Zn 2p shell and out of the cell, while the valence electrons relax, without spin, and the atoms and the other core electrons are held. That cost less the 1s level's depth is set against its mean over eight O, or two atoms of that metal, drawn at random from the perfect cell, and the difference is added to the initial-state shift. A defect's cell is aligned with the perfect one on the levels of the half of the atoms that lie furthest from the defect. The atoms described are any hydroxyl's O, the nearest metal to any H on metal and, where electrons are trapped, the nearby metal or pair of metals whose spheres gain most s electrons in r²SCAN. Beside an H, those must also match the metals that hold the electrons in our DFT code. If that leaves no O or no metal, the most changed one is added, which is that within 4 Å whose 1s level the defect moves most, up or down. In, Ga and Zn count as bonded to O within 2.65, 2.35 and 2.5 Å, and to H within 2.45, 2.2 and 2.25, and H to O within 1.3. An initial-state shift can have the wrong sign beside a defect: in our first 450 or so defects, r²SCAN's hole added 0.4 to 1.0 eV at a hydroxyl, and took 0.3 to 1.0 eV from a metal with trapped electrons, 0.2 ± 0.1 from a hydride's metal and 0.1 ± 0.2 from an O beside a vacancy. Beside a charged defect that was alone, with no free carriers, the shifts would be roughly 0.2 eV higher for each positive charge and lower for each negative one, which can be 100% of them, and that isn't added. The few drawn atoms leave the zero of the shifts with a hole unsure by about 0.04 eV, or 8% of a shift of 0.5 eV. In five defects' cells, a cutoff of 600 eV or four k-points moved r²SCAN's shifts by at most 0.01 eV, or 2% of their mean size. Between gases, such shifts were within about 5% of those of PySCF with all electrons, though each metal had only two or three gases. No larger cell was tried, and no second code has repeated a film. Against hydroxyls' measured O 1s shifts in eight crystalline hydroxides and oxyhydroxides, r²SCAN's were 14% (0.16 eV) off on average, mostly too small, which passes our bar of 25%. LAK's and HSE06's were 12% off. In amorphous InGaZnO₄, ZnGa₂O₄ and ZnAl₂O₄, seven separations of O 1s from a metal's line, less the same in that metal's own oxide, were 92% (0.23 eV) off in r²SCAN, which misses that bar, though the sources themselves scatter by 0.1 to 0.3 eV. The shifts of metal–metal bonds in GaSe and InSe had the right sign and were 33% too small, but are too few for a test. No shift at a vacancy or a hydride was checked. Sites with no such form, which can be most of them, give no value. Two sites that lead to one form count once, and a quantity is over those that have it in all its methods. The methods share their atoms, so they can agree on a difference that is only the sample's scatter."], "members": [{"member": "In:Ga:Zn = 1:0:1, cooled at 10 K/ps", "note": "Over 18 values, with a standard error of about 0.08. In 17, the form is shallow in r²SCAN, and may ionise in a larger cell. In 18, the form is of a sort that in HSE06 is almost never as stable as charge +1, except in Ga-rich films with no In. In 2, the form relaxes to another structure in HSE06. In 8, the form lies over another that a wider search found at its site.", "r²SCAN": 0.0}, {"member": "In:Ga:Zn = 2:1:2, cooled at 10 K/ps", "note": "Over 25 values, with a standard error of about 0.20. In 25, the form is of a sort that in HSE06 is almost never as stable as charge +1, except in Ga-rich films with no In. In 18, the form is shallow in r²SCAN, and may ionise in a larger cell. In 5, the form leaves a lasting rearrangement of the film. In 12, the form lies over another that a wider search found at its site. In 1, the form relaxes to another structure in HSE06.", "r²SCAN": -0.44}, {"member": "In:Ga:Zn = 1:1:1, cooled at 10 K/ps", "note": "Over 66 values, with a standard error of about 0.11. In 13, the form leaves a lasting rearrangement of the film. In 44, the form lies over another that a wider search found at its site. In 66, the form is of a sort that in HSE06 is almost never as stable as charge +1, except in Ga-rich films with no In. In 36, the form is shallow in r²SCAN, and may ionise in a larger cell. In 2, the form relaxes to another structure in HSE06.", "r²SCAN": 0.06}, {"member": "In:Ga:Zn = 1:2:1, cooled at 10 K/ps", "note": "Over 28 values, with a standard error of about 0.22. In 28, the form is of a sort that in HSE06 is almost never as stable as charge +1, except in Ga-rich films with no In. In 7, the form leaves a lasting rearrangement of the film. In 13, the form lies over another that a wider search found at its site. In 9, the form is shallow in r²SCAN, and may ionise in a larger cell. In 1, the form relaxes to another structure in HSE06.", "r²SCAN": -0.14}, {"member": "In:Ga:Zn = 1:4:1, cooled at 10 K/ps", "note": "Over 26 values, with a standard error of about 0.23. In 13, the form lies over another that a wider search found at its site. In 26, the form is of a sort that in HSE06 is almost never as stable as charge +1, except in Ga-rich films with no In. In 4, the form leaves a lasting rearrangement of the film. In 6, the form is shallow in r²SCAN, and may ionise in a larger cell.", "r²SCAN": -0.08}]}, {"quantity": "the mean over a film of the Ga 2p shift of a metal with a share of the trapped electrons at charge −1 (with two electrons trapped on metals), with the hole, in eV", "methods_and_checks": ["Plane-wave PAW DFT in VASP 6.6.1, with the potentials In_d, Ga_d_GW, Zn, O and H, at 450 eV, in a periodic amorphous cell of about 72 metal atoms, made self-consistent at the one k-point (¼, ¼, ¼). Each run begins with a rough one in PBEsol, which in a charged cell gives a BRMIX warning, as it starts from neutral atoms. Every run is a single point at a structure that r²SCAN relaxed in our DFT code, in a cell that a learned potential had quenched. A defect's structure is a minimum from a search about one site. It needn't be the lowest there, nor its charge the stable one. The cell has one defect for about 100 O, and a uniform background cancels any charge. Its O are matched to the perfect film's by the least movement, which also names any vacant site, and a distance from the defect is from the nearest of that site and its H. r²SCAN and LAK are meta-GGAs, and HSE06 is a screened hybrid. A shift is a core electron's binding energy, as XPS sees it, less its element's mean in the perfect cell. An initial-state shift has no hole, and is that of the depth of r²SCAN's 1s level, for the metals too. A shift with the hole comes from the cost in total energy of taking an electron from one atom's O 1s, In 3d, Ga 2p or Zn 2p shell and out of the cell, while the valence electrons relax, without spin, and the atoms and the other core electrons are held. That cost less the 1s level's depth is set against its mean over eight O, or two atoms of that metal, drawn at random from the perfect cell, and the difference is added to the initial-state shift. A defect's cell is aligned with the perfect one on the levels of the half of the atoms that lie furthest from the defect. The atoms described are any hydroxyl's O, the nearest metal to any H on metal and, where electrons are trapped, the nearby metal or pair of metals whose spheres gain most s electrons in r²SCAN. Beside an H, those must also match the metals that hold the electrons in our DFT code. If that leaves no O or no metal, the most changed one is added, which is that within 4 Å whose 1s level the defect moves most, up or down. In, Ga and Zn count as bonded to O within 2.65, 2.35 and 2.5 Å, and to H within 2.45, 2.2 and 2.25, and H to O within 1.3. An initial-state shift can have the wrong sign beside a defect: in our first 450 or so defects, r²SCAN's hole added 0.4 to 1.0 eV at a hydroxyl, and took 0.3 to 1.0 eV from a metal with trapped electrons, 0.2 ± 0.1 from a hydride's metal and 0.1 ± 0.2 from an O beside a vacancy. Beside a charged defect that was alone, with no free carriers, the shifts would be roughly 0.2 eV higher for each positive charge and lower for each negative one, which can be 100% of them, and that isn't added. The few drawn atoms leave the zero of the shifts with a hole unsure by about 0.04 eV, or 8% of a shift of 0.5 eV. In five defects' cells, a cutoff of 600 eV or four k-points moved r²SCAN's shifts by at most 0.01 eV, or 2% of their mean size. Between gases, such shifts were within about 5% of those of PySCF with all electrons, though each metal had only two or three gases. No larger cell was tried, and no second code has repeated a film. Against hydroxyls' measured O 1s shifts in eight crystalline hydroxides and oxyhydroxides, r²SCAN's were 14% (0.16 eV) off on average, mostly too small, which passes our bar of 25%. LAK's and HSE06's were 12% off. In amorphous InGaZnO₄, ZnGa₂O₄ and ZnAl₂O₄, seven separations of O 1s from a metal's line, less the same in that metal's own oxide, were 92% (0.23 eV) off in r²SCAN, which misses that bar, though the sources themselves scatter by 0.1 to 0.3 eV. The shifts of metal–metal bonds in GaSe and InSe had the right sign and were 33% too small, but are too few for a test. No shift at a vacancy or a hydride was checked. Sites with no such form, which can be most of them, give no value. Two sites that lead to one form count once, and a quantity is over those that have it in all its methods. The methods share their atoms, so they can agree on a difference that is only the sample's scatter."], "members": [{"member": "In:Ga:Zn = 2:1:2, cooled at 10 K/ps", "note": "Over 8 values, with a standard error of about 0.05. In 8, the form is of a sort that in HSE06 is almost never as stable as charge +1, except in Ga-rich films with no In. In 7, the form is shallow in r²SCAN, and may ionise in a larger cell. In 2, the form leaves a lasting rearrangement of the film. In 5, the form lies over another that a wider search found at its site. In 1, the form relaxes to another structure in HSE06.", "r²SCAN": -0.5, "LAK": -0.52, "HSE06": -0.53}, {"member": "In:Ga:Zn = 1:1:1, cooled at 10 K/ps", "note": "Over 36 values, with a standard error of about 0.05. In 6, the form leaves a lasting rearrangement of the film. In 28, the form lies over another that a wider search found at its site. In 36, the form is of a sort that in HSE06 is almost never as stable as charge +1, except in Ga-rich films with no In. In 15, the form is shallow in r²SCAN, and may ionise in a larger cell. In 1, the form relaxes to another structure in HSE06.", "r²SCAN": -0.57, "LAK": -0.61, "HSE06": -0.63}, {"member": "In:Ga:Zn = 1:2:1, cooled at 10 K/ps", "note": "Over 21 values, with a standard error of about 0.04. In 21, the form is of a sort that in HSE06 is almost never as stable as charge +1, except in Ga-rich films with no In. In 9, the form lies over another that a wider search found at its site. In 5, the form is shallow in r²SCAN, and may ionise in a larger cell. In 1, the form relaxes to another structure in HSE06. In 4, the form leaves a lasting rearrangement of the film.", "r²SCAN": -0.65, "LAK": -0.69, "HSE06": -0.69}, {"member": "In:Ga:Zn = 1:4:1, cooled at 10 K/ps", "note": "Over 31 values, with a standard error of about 0.05. In 13, the form lies over another that a wider search found at its site. In 31, the form is of a sort that in HSE06 is almost never as stable as charge +1, except in Ga-rich films with no In. In 5, the form leaves a lasting rearrangement of the film. In 5, the form is shallow in r²SCAN, and may ionise in a larger cell.", "r²SCAN": -0.6, "LAK": -0.62, "HSE06": -0.64}], "agreement": {"margin": 0.07, "all methods": {"on_each_member's_sign": {"agree": 4, "disagree": 0}, "on_each_pair's_order": {"agree": 2, "disagree": 0, "too_close_to_tell": 4}}, "LAK against r²SCAN": {"on_each_member's_sign": {"agree": 4, "disagree": 0}, "on_each_pair's_order": {"agree": 3, "disagree": 0, "too_close_to_tell": 3}, "mean_difference": -0.03, "mean_absolute_difference_as_percent_of_the_mean_size": 5.2, "mean_absolute_difference_in_changes_between_members_as_percent_of_their_mean_size": 16.7}, "HSE06 against r²SCAN": {"on_each_member's_sign": {"agree": 4, "disagree": 0}, "on_each_pair's_order": {"agree": 2, "disagree": 0, "too_close_to_tell": 4}, "mean_difference": -0.0425, "mean_absolute_difference_as_percent_of_the_mean_size": 7.3, "mean_absolute_difference_in_changes_between_members_as_percent_of_their_mean_size": 18.8}}}, {"quantity": "the mean over a film of the Ga 2p shift of the nearest metal to an H on metal at charge +1, with the hole, in eV", "methods_and_checks": ["Plane-wave PAW DFT in VASP 6.6.1, with the potentials In_d, Ga_d_GW, Zn, O and H, at 450 eV, in a periodic amorphous cell of about 72 metal atoms, made self-consistent at the one k-point (¼, ¼, ¼). Each run begins with a rough one in PBEsol, which in a charged cell gives a BRMIX warning, as it starts from neutral atoms. Every run is a single point at a structure that r²SCAN relaxed in our DFT code, in a cell that a learned potential had quenched. A defect's structure is a minimum from a search about one site. It needn't be the lowest there, nor its charge the stable one. The cell has one defect for about 100 O, and a uniform background cancels any charge. Its O are matched to the perfect film's by the least movement, which also names any vacant site, and a distance from the defect is from the nearest of that site and its H. r²SCAN and LAK are meta-GGAs, and HSE06 is a screened hybrid. A shift is a core electron's binding energy, as XPS sees it, less its element's mean in the perfect cell. An initial-state shift has no hole, and is that of the depth of r²SCAN's 1s level, for the metals too. A shift with the hole comes from the cost in total energy of taking an electron from one atom's O 1s, In 3d, Ga 2p or Zn 2p shell and out of the cell, while the valence electrons relax, without spin, and the atoms and the other core electrons are held. That cost less the 1s level's depth is set against its mean over eight O, or two atoms of that metal, drawn at random from the perfect cell, and the difference is added to the initial-state shift. A defect's cell is aligned with the perfect one on the levels of the half of the atoms that lie furthest from the defect. The atoms described are any hydroxyl's O, the nearest metal to any H on metal and, where electrons are trapped, the nearby metal or pair of metals whose spheres gain most s electrons in r²SCAN. Beside an H, those must also match the metals that hold the electrons in our DFT code. If that leaves no O or no metal, the most changed one is added, which is that within 4 Å whose 1s level the defect moves most, up or down. In, Ga and Zn count as bonded to O within 2.65, 2.35 and 2.5 Å, and to H within 2.45, 2.2 and 2.25, and H to O within 1.3. An initial-state shift can have the wrong sign beside a defect: in our first 450 or so defects, r²SCAN's hole added 0.4 to 1.0 eV at a hydroxyl, and took 0.3 to 1.0 eV from a metal with trapped electrons, 0.2 ± 0.1 from a hydride's metal and 0.1 ± 0.2 from an O beside a vacancy. Beside a charged defect that was alone, with no free carriers, the shifts would be roughly 0.2 eV higher for each positive charge and lower for each negative one, which can be 100% of them, and that isn't added. The few drawn atoms leave the zero of the shifts with a hole unsure by about 0.04 eV, or 8% of a shift of 0.5 eV. In five defects' cells, a cutoff of 600 eV or four k-points moved r²SCAN's shifts by at most 0.01 eV, or 2% of their mean size. Between gases, such shifts were within about 5% of those of PySCF with all electrons, though each metal had only two or three gases. No larger cell was tried, and no second code has repeated a film. Against hydroxyls' measured O 1s shifts in eight crystalline hydroxides and oxyhydroxides, r²SCAN's were 14% (0.16 eV) off on average, mostly too small, which passes our bar of 25%. LAK's and HSE06's were 12% off. In amorphous InGaZnO₄, ZnGa₂O₄ and ZnAl₂O₄, seven separations of O 1s from a metal's line, less the same in that metal's own oxide, were 92% (0.23 eV) off in r²SCAN, which misses that bar, though the sources themselves scatter by 0.1 to 0.3 eV. The shifts of metal–metal bonds in GaSe and InSe had the right sign and were 33% too small, but are too few for a test. No shift at a vacancy or a hydride was checked. Sites with no such form, which can be most of them, give no value. Two sites that lead to one form count once, and a quantity is over those that have it in all its methods. The methods share their atoms, so they can agree on a difference that is only the sample's scatter."], "members": [{"member": "In:Ga:Zn = 2:1:2, cooled at 10 K/ps", "note": "Over 9 values, with a standard error of about 0.04. In 1, the form leaves a lasting rearrangement of the film.", "r²SCAN": 0.33, "LAK": 0.34, "HSE06": 0.34}, {"member": "In:Ga:Zn = 1:1:1, cooled at 10 K/ps", "note": "Over 22 values, with a standard error of about 0.06. In 4, the form leaves a lasting rearrangement of the film. In 3, the form lies over another that a wider search found at its site.", "r²SCAN": 0.14, "LAK": 0.13, "HSE06": 0.14}, {"member": "In:Ga:Zn = 1:2:1, cooled at 10 K/ps", "note": "Over 18 values, with a standard error of about 0.05. In 4, the form leaves a lasting rearrangement of the film.", "r²SCAN": 0.07, "LAK": 0.07, "HSE06": 0.06}, {"member": "In:Ga:Zn = 1:4:1, cooled at 10 K/ps", "note": "Over 21 values, with a standard error of about 0.07.", "r²SCAN": 0.14, "LAK": 0.14, "HSE06": 0.14}], "agreement": {"margin": 0.1, "all methods": {"on_each_member's_sign": {"agree": 3, "disagree": 0, "too_close_to_tell": 1}, "on_each_pair's_order": {"agree": 3, "disagree": 0, "too_close_to_tell": 3}}, "LAK against r²SCAN": {"on_each_member's_sign": {"agree": 3, "disagree": 0, "too_close_to_tell": 1}, "on_each_pair's_order": {"agree": 3, "disagree": 0, "too_close_to_tell": 3}, "mean_difference": 0.0, "mean_absolute_difference_as_percent_of_the_mean_size": 2.9, "mean_absolute_difference_in_changes_between_members_as_percent_of_their_mean_size": 7.7}, "HSE06 against r²SCAN": {"on_each_member's_sign": {"agree": 3, "disagree": 0, "too_close_to_tell": 1}, "on_each_pair's_order": {"agree": 3, "disagree": 0, "too_close_to_tell": 3}, "mean_difference": 0.0, "mean_absolute_difference_as_percent_of_the_mean_size": 2.9, "mean_absolute_difference_in_changes_between_members_as_percent_of_their_mean_size": 7.7}}}, {"quantity": "the mean over a film of the Ga 2p shift of the nearest metal to an H on metal at charge −1 (with two electrons trapped on metals), with the hole, in eV", "methods_and_checks": ["Plane-wave PAW DFT in VASP 6.6.1, with the potentials In_d, Ga_d_GW, Zn, O and H, at 450 eV, in a periodic amorphous cell of about 72 metal atoms, made self-consistent at the one k-point (¼, ¼, ¼). Each run begins with a rough one in PBEsol, which in a charged cell gives a BRMIX warning, as it starts from neutral atoms. Every run is a single point at a structure that r²SCAN relaxed in our DFT code, in a cell that a learned potential had quenched. A defect's structure is a minimum from a search about one site. It needn't be the lowest there, nor its charge the stable one. The cell has one defect for about 100 O, and a uniform background cancels any charge. Its O are matched to the perfect film's by the least movement, which also names any vacant site, and a distance from the defect is from the nearest of that site and its H. r²SCAN and LAK are meta-GGAs, and HSE06 is a screened hybrid. A shift is a core electron's binding energy, as XPS sees it, less its element's mean in the perfect cell. An initial-state shift has no hole, and is that of the depth of r²SCAN's 1s level, for the metals too. A shift with the hole comes from the cost in total energy of taking an electron from one atom's O 1s, In 3d, Ga 2p or Zn 2p shell and out of the cell, while the valence electrons relax, without spin, and the atoms and the other core electrons are held. That cost less the 1s level's depth is set against its mean over eight O, or two atoms of that metal, drawn at random from the perfect cell, and the difference is added to the initial-state shift. A defect's cell is aligned with the perfect one on the levels of the half of the atoms that lie furthest from the defect. The atoms described are any hydroxyl's O, the nearest metal to any H on metal and, where electrons are trapped, the nearby metal or pair of metals whose spheres gain most s electrons in r²SCAN. Beside an H, those must also match the metals that hold the electrons in our DFT code. If that leaves no O or no metal, the most changed one is added, which is that within 4 Å whose 1s level the defect moves most, up or down. In, Ga and Zn count as bonded to O within 2.65, 2.35 and 2.5 Å, and to H within 2.45, 2.2 and 2.25, and H to O within 1.3. An initial-state shift can have the wrong sign beside a defect: in our first 450 or so defects, r²SCAN's hole added 0.4 to 1.0 eV at a hydroxyl, and took 0.3 to 1.0 eV from a metal with trapped electrons, 0.2 ± 0.1 from a hydride's metal and 0.1 ± 0.2 from an O beside a vacancy. Beside a charged defect that was alone, with no free carriers, the shifts would be roughly 0.2 eV higher for each positive charge and lower for each negative one, which can be 100% of them, and that isn't added. The few drawn atoms leave the zero of the shifts with a hole unsure by about 0.04 eV, or 8% of a shift of 0.5 eV. In five defects' cells, a cutoff of 600 eV or four k-points moved r²SCAN's shifts by at most 0.01 eV, or 2% of their mean size. Between gases, such shifts were within about 5% of those of PySCF with all electrons, though each metal had only two or three gases. No larger cell was tried, and no second code has repeated a film. Against hydroxyls' measured O 1s shifts in eight crystalline hydroxides and oxyhydroxides, r²SCAN's were 14% (0.16 eV) off on average, mostly too small, which passes our bar of 25%. LAK's and HSE06's were 12% off. In amorphous InGaZnO₄, ZnGa₂O₄ and ZnAl₂O₄, seven separations of O 1s from a metal's line, less the same in that metal's own oxide, were 92% (0.23 eV) off in r²SCAN, which misses that bar, though the sources themselves scatter by 0.1 to 0.3 eV. The shifts of metal–metal bonds in GaSe and InSe had the right sign and were 33% too small, but are too few for a test. No shift at a vacancy or a hydride was checked. Sites with no such form, which can be most of them, give no value. Two sites that lead to one form count once, and a quantity is over those that have it in all its methods. The methods share their atoms, so they can agree on a difference that is only the sample's scatter."], "members": [{"member": "In:Ga:Zn = 2:1:2, cooled at 10 K/ps", "note": "Over 7 values, with a standard error of about 0.08. In 7, the form is shallow in r²SCAN, and may ionise in a larger cell. In 3, the form leaves a lasting rearrangement of the film. In 3, the form lies over another that a wider search found at its site. In 7, the form is of a sort that in HSE06 is almost never as stable as charge +1, except in Ga-rich films with no In.", "r²SCAN": 0.02, "LAK": 0.01, "HSE06": 0.01}, {"member": "In:Ga:Zn = 1:1:1, cooled at 10 K/ps", "note": "Over 24 values, with a standard error of about 0.04. In 7, the form leaves a lasting rearrangement of the film. In 16, the form lies over another that a wider search found at its site. In 24, the form is of a sort that in HSE06 is almost never as stable as charge +1, except in Ga-rich films with no In. In 16, the form is shallow in r²SCAN, and may ionise in a larger cell. In 1, the form relaxes to another structure in HSE06.", "LAK": -0.2, "HSE06": -0.21}, {"member": "In:Ga:Zn = 1:2:1, cooled at 10 K/ps", "note": "Over 15 values, with a standard error of about 0.07. In 15, the form is of a sort that in HSE06 is almost never as stable as charge +1, except in Ga-rich films with no In. In 6, the form leaves a lasting rearrangement of the film. In 7, the form lies over another that a wider search found at its site. In 5, the form is shallow in r²SCAN, and may ionise in a larger cell. In 1, the form relaxes to another structure in HSE06.", "r²SCAN": -0.24, "LAK": -0.24, "HSE06": -0.27}, {"member": "In:Ga:Zn = 1:4:1, cooled at 10 K/ps", "note": "Over 19 values, with a standard error of about 0.07. In 8, the form lies over another that a wider search found at its site. In 19, the form is of a sort that in HSE06 is almost never as stable as charge +1, except in Ga-rich films with no In. In 3, the form leaves a lasting rearrangement of the film. In 3, the form is shallow in r²SCAN, and may ionise in a larger cell.", "r²SCAN": -0.26, "LAK": -0.26, "HSE06": -0.29}]}]}